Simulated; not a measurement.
{"formula": "Na2CuP2O7", "space_group": "P2_1/c", "property": "magnetic ground state among collinear orders", "method": {"name": "r²SCAN", "program": "dft", "known_error": "On insulators without a U in our tests, it told rightly whether a magnet has a net moment or is an antiferromagnet in 124 of 135, missed measured ordered moments by 0.4 μB on average, and gave an order to 9 of 22 that really have none. Its competing phases and elements may have used any of our builds. Put on one zero, their energies agreed within 0.13 meV per atom in nine of ten, but about one magnetic run in fifty ended in another state."}, "notes": ["The moments are spins alone, and a site's is that within a sphere whose radius is about 0.4 of its atom's shortest bond.", "A label such as O2 counts that element's sites, in the structure's order.", "A real form can lie above another if it is made at high pressure or temperature. DFT can also misrank two forms, as r²SCAN puts rutile above anatase, and hcp Co above bcc."], "caution": "Some of these results are doubtful; see the notes after them.", "values": {"magnetic_order": "ferromagnetic", "kind_of_order_is_decided_in_this_method": false, "net_moment_μB_per_formula_unit": 1.0, "magnetisation_T": 0.077, "site_moments_μB": {"Cu": 0.7, "O2": 0.05, "O4": 0.06, "O5": 0.06, "O6": 0.06}, "list_of_orders": [{"order": "spins opposed in all of the Cu–Cu pairs at 5.08 Å, half at 5.58 Å and all at 6.38 Å", "energy_meV_per_magnetic_atom": -0.2}, {"order": "spins opposed in all of the Cu–Cu pairs at 5.08 Å, none at 5.58 Å and none at 6.38 Å", "energy_meV_per_magnetic_atom": -0.2}, {"order": "spins opposed in all of the Cu–Cu pairs at 5.08 Å, none at 5.58 Å and all at 6.38 Å", "energy_meV_per_magnetic_atom": -0.2}, {"order": "spins opposed in all of the Cu–Cu pairs at 5.08 Å, half at 5.58 Å and none at 6.38 Å", "energy_meV_per_magnetic_atom": -0.2}, {"order": "parallel spins", "energy_meV_per_magnetic_atom": 0}]}, "structure": {"cell": {"a": 5.083, "b": 13.442, "c": 9.945, "beta": 117.69}, "sites": [["Na", "4e", 0.0798, 0.2092, 0.3464], ["Na", "4e", 0.4135, 0.113, 0.1313], ["Cu", "4e", 0.4431, 0.1557, 0.7408], ["P", "4e", 0.0208, 0.5355, 0.7255], ["P", "4e", 0.2288, 0.6781, 0.9562], ["O", "4e", 0.0861, 0.569, 0.2902], ["O", "4e", 0.0785, 0.2223, 0.5854], ["O", "4e", 0.1733, 0.5627, 0.9066], ["O", "4e", 0.2276, 0.114, 0.8515], ["O", "4e", 0.2626, 0.5506, 0.676], ["O", "4e", 0.3558, 0.7243, 0.8575], ["O", "4e", 0.4356, 0.6841, 0.1233]], "relaxed_in": "r²SCAN", "starting_structure": "a measured one from the Crystallography Open Database"}, "ground_state": {"method": "r²SCAN", "program": "dft", "energy_above_hull_meV_per_atom": 6}, "notes_on_the_results": {"notes": ["By their coarse meshes of k-points, the list's energies can be several meV off.", "The lowest orders that were compared lie within 1 meV per magnetic atom of each other, so in this method the crystal would order only below about 10 K, if at all, unless other pairs of spins couple more strongly.", "The crystal lies 6 meV per atom above another structure of this formula, a measured one (COD 1004113) in space group C2/c.", "The magnetic order is undecided, since the lowest states are too close to rank with confidence. One of them has opposed spins and no net moment, and the values are for another.", "No state is clearly lower than this one, of those found from 14 collinear starts. The list's distances and energies, per Cu, are from rougher runs with fewer k-points, on the structure relaxed from parallel spins. With the full k-points, and relaxed only where that promised a gain, the best other state lies 0.2 meV per Cu lower. That is so slight that parallel spins are shown by convention. The gap depends on the order: in r²SCAN and on the same k-points, another state, with opposed spins and no net moment, has a gap that is 0.06 eV wider. The list leaves out further states, from −0.2 up.", "Without a U, the gap in r²SCAN of a compound with moments on an open d shell can be several times too narrow."]}}